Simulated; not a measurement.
{"series": "A molecule breaks one of a surface atom's bonds (the etchant: HCl; the proton's relay: none; the surface: Ge(111), with one H on each top Ge atom; the site: 1; the bond: to *Ge (a back bond); the atom's bonds to the solid: 3)", "what_changes": "the atom's end groups", "about": "These values are gathered from the members' own records, and the series may have further members that aren't given here. A pair of members is compared in the methods that have both. The methods disagree on it if two put it in opposite orders, each by more than any stated margin, and it's otherwise too close to tell if one is within that margin. Signs are counted likewise. A percentage is null where the mean size is within the margin. Agreement between methods doesn't show that they're right.", "quantities": [{"quantity": "the barrier from the lowest earlier minimum on the surface to the saddle, in eV", "methods_and_checks": [{"for": ["(CH₃)", "(NH₂)", "(OCH₃)"], "about": "Plane-wave PAW DFT on slabs in the DFT code, with no zero-point terms. A learned potential proposed the structures, r²SCAN+rVV10 converged them, and any other method is a single point on those. Where 17 saddles from the same search were set against experiments, mostly for small molecules on silicon and metals, r²SCAN+rVV10's energy from the gas was off by 0.38 eV on average (70% of their mean size), and too low in 16. Against seven measured activation energies of eliminations from silanes, halodisilanes and germanes in the gas, r²SCAN+rVV10 with zero-point terms was off by 0.18 eV on average (8%), and missed our mark on the changes between like reactions (0.28 eV off, or about 100% of their mean size). On those molecules ωB97M-V (7%) and CCSD(T) (5%) met our marks. The highest step of one atom's removal didn't predict the measured activation energies of eight whole etches of Si and SiO₂, and missed our mark. Three of those, all by halogens or their atoms, had a stage for which no path to a stable product was found, and the other five were off by 0.8 eV on average (about 80%). RPBE has no dispersion term, so can put a state that dispersion binds, as it does a large adsorbed molecule, far too high. The methods' agreement is therefore also counted without it."}, {"for": ["Br"], "about": "Plane-wave PAW DFT on slabs in the DFT code, with no zero-point terms. A learned potential proposed the structures, r²SCAN+rVV10 converged them, and any other method is a single point on those. Where 17 saddles from the same search were set against experiments, mostly for small molecules on silicon and metals, r²SCAN+rVV10's energy from the gas was off by 0.38 eV on average (70% of their mean size), and too low in 16. Against seven measured activation energies of eliminations from silanes, halodisilanes and germanes in the gas, r²SCAN+rVV10 with zero-point terms was off by 0.18 eV on average (8%), and missed our mark on the changes between like reactions (0.28 eV off, or about 100% of their mean size). On those molecules ωB97M-V (7%) and CCSD(T) (5%) met our marks. The highest step of one atom's removal didn't predict the measured activation energies of eight whole etches of Si and SiO₂, and missed our mark. Three of those, all by halogens or their atoms, had a stage for which no path to a stable product was found, and the other five were off by 0.8 eV on average (about 80%). RPBE has no dispersion term, so can put a state that dispersion binds, as it does a large adsorbed molecule, far too high. The methods' agreement is therefore also counted without it. A value “on a cluster” is a hybrid's on the slab, corrected to the named method on a cluster that is cut from it, and so isn't independent of that hybrid's."}], "members": [{"member": "(CH₃)", "note": "Its own record lists a doubt.", "r²SCAN+rVV10": 1.74, "HSE06-D3(BJ)": 1.89, "rev-vdW-DF2": 1.65, "RPBE": 2.04, "ωB97M-V": 1.97}, {"member": "(NH₂)", "note": "Its own record lists a doubt. In its adsorbed complex a proton is shared or has passed to a base.", "r²SCAN+rVV10": 1.98, "HSE06-D3(BJ)": 2.12, "rev-vdW-DF2": 1.9, "RPBE": 2.05, "ωB97M-V": 2.16}, {"member": "(OCH₃)", "r²SCAN+rVV10": 1.91, "HSE06-D3(BJ)": 2.08, "rev-vdW-DF2": 1.82, "RPBE": 2.09, "ωB97M-V": 2.17}, {"member": "Br", "r²SCAN+rVV10": 2.06, "HSE06-D3(BJ)": 2.2, "rev-vdW-DF2": 1.94, "RPBE": 2.33, "ωB97M-V on a cluster": 2.31}], "agreement": {"margin": 0.03, "all methods but RPBE and ωB97M-V on a cluster": {"on_each_member's_sign": {"agree": 4, "disagree": 0}, "on_each_pair's_order": {"agree": 5, "disagree": 0, "too_close_to_tell": 1}}, "all methods": {"on_each_member's_sign": {"agree": 4, "disagree": 0}, "on_each_pair's_order": {"agree": 4, "disagree": 1, "too_close_to_tell": 1}}, "HSE06-D3(BJ) against r²SCAN+rVV10": {"on_each_member's_sign": {"agree": 4, "disagree": 0}, "on_each_pair's_order": {"agree": 6, "disagree": 0}, "mean_difference": 0.15, "mean_absolute_difference_as_percent_of_the_mean_size": 7.8, "mean_absolute_difference_in_changes_between_members_as_percent_of_their_mean_size": 9.7}, "rev-vdW-DF2 against r²SCAN+rVV10": {"on_each_member's_sign": {"agree": 4, "disagree": 0}, "on_each_pair's_order": {"agree": 6, "disagree": 0}, "mean_difference": -0.095, "mean_absolute_difference_as_percent_of_the_mean_size": 4.9, "mean_absolute_difference_in_changes_between_members_as_percent_of_their_mean_size": 11.7}, "ωB97M-V against r²SCAN+rVV10": {"on_each_member's_sign": {"agree": 3, "disagree": 0}, "on_each_pair's_order": {"agree": 2, "disagree": 0, "too_close_to_tell": 1}, "mean_difference": 0.223, "mean_absolute_difference_as_percent_of_the_mean_size": 11.9, "mean_absolute_difference_in_changes_between_members_as_percent_of_their_mean_size": 33.3}, "RPBE against r²SCAN+rVV10": {"on_each_member's_sign": {"agree": 4, "disagree": 0}, "on_each_pair's_order": {"agree": 4, "disagree": 1, "too_close_to_tell": 1}, "mean_difference": 0.205, "mean_absolute_difference_as_percent_of_the_mean_size": 10.7, "mean_absolute_difference_in_changes_between_members_as_percent_of_their_mean_size": 75.7}}}, {"quantity": "the largest rise on the whole way from the reactants to the products, any desorption included, in eV", "methods_and_checks": [{"for": ["(CH₃)", "(NH₂)", "(OCH₃)"], "about": "Plane-wave PAW DFT on slabs in the DFT code, with no zero-point terms. A learned potential proposed the structures, r²SCAN+rVV10 converged them, and any other method is a single point on those. Where 17 saddles from the same search were set against experiments, mostly for small molecules on silicon and metals, r²SCAN+rVV10's energy from the gas was off by 0.38 eV on average (70% of their mean size), and too low in 16. Against seven measured activation energies of eliminations from silanes, halodisilanes and germanes in the gas, r²SCAN+rVV10 with zero-point terms was off by 0.18 eV on average (8%), and missed our mark on the changes between like reactions (0.28 eV off, or about 100% of their mean size). On those molecules ωB97M-V (7%) and CCSD(T) (5%) met our marks. The highest step of one atom's removal didn't predict the measured activation energies of eight whole etches of Si and SiO₂, and missed our mark. Three of those, all by halogens or their atoms, had a stage for which no path to a stable product was found, and the other five were off by 0.8 eV on average (about 80%). RPBE has no dispersion term, so can put a state that dispersion binds, as it does a large adsorbed molecule, far too high. The methods' agreement is therefore also counted without it."}, {"for": ["Br"], "about": "Plane-wave PAW DFT on slabs in the DFT code, with no zero-point terms. A learned potential proposed the structures, r²SCAN+rVV10 converged them, and any other method is a single point on those. Where 17 saddles from the same search were set against experiments, mostly for small molecules on silicon and metals, r²SCAN+rVV10's energy from the gas was off by 0.38 eV on average (70% of their mean size), and too low in 16. Against seven measured activation energies of eliminations from silanes, halodisilanes and germanes in the gas, r²SCAN+rVV10 with zero-point terms was off by 0.18 eV on average (8%), and missed our mark on the changes between like reactions (0.28 eV off, or about 100% of their mean size). On those molecules ωB97M-V (7%) and CCSD(T) (5%) met our marks. The highest step of one atom's removal didn't predict the measured activation energies of eight whole etches of Si and SiO₂, and missed our mark. Three of those, all by halogens or their atoms, had a stage for which no path to a stable product was found, and the other five were off by 0.8 eV on average (about 80%). RPBE has no dispersion term, so can put a state that dispersion binds, as it does a large adsorbed molecule, far too high. The methods' agreement is therefore also counted without it. A value “on a cluster” is a hybrid's on the slab, corrected to the named method on a cluster that is cut from it, and so isn't independent of that hybrid's."}], "members": [{"member": "(CH₃)", "note": "Its own record lists a doubt.", "r²SCAN+rVV10": 1.74, "HSE06-D3(BJ)": 1.89, "rev-vdW-DF2": 1.65, "RPBE": 2.07, "ωB97M-V": 1.97}, {"member": "(NH₂)", "note": "Its own record lists a doubt. In its adsorbed complex a proton is shared or has passed to a base.", "r²SCAN+rVV10": 1.98, "HSE06-D3(BJ)": 2.12, "rev-vdW-DF2": 1.9, "RPBE": 2.05, "ωB97M-V": 2.16}, {"member": "(OCH₃)", "r²SCAN+rVV10": 1.91, "HSE06-D3(BJ)": 2.08, "rev-vdW-DF2": 1.82, "RPBE": 2.09, "ωB97M-V": 2.17}, {"member": "Br", "r²SCAN+rVV10": 2.06, "HSE06-D3(BJ)": 2.2, "rev-vdW-DF2": 1.94, "RPBE": 2.33, "ωB97M-V on a cluster": 2.31}], "agreement": {"margin": 0.03, "all methods but RPBE and ωB97M-V on a cluster": {"on_each_member's_sign": {"agree": 4, "disagree": 0}, "on_each_pair's_order": {"agree": 5, "disagree": 0, "too_close_to_tell": 1}}, "all methods": {"on_each_member's_sign": {"agree": 4, "disagree": 0}, "on_each_pair's_order": {"agree": 3, "disagree": 1, "too_close_to_tell": 2}}, "HSE06-D3(BJ) against r²SCAN+rVV10": {"on_each_member's_sign": {"agree": 4, "disagree": 0}, "on_each_pair's_order": {"agree": 6, "disagree": 0}, "mean_difference": 0.15, "mean_absolute_difference_as_percent_of_the_mean_size": 7.8, "mean_absolute_difference_in_changes_between_members_as_percent_of_their_mean_size": 9.7}, "rev-vdW-DF2 against r²SCAN+rVV10": {"on_each_member's_sign": {"agree": 4, "disagree": 0}, "on_each_pair's_order": {"agree": 6, "disagree": 0}, "mean_difference": -0.095, "mean_absolute_difference_as_percent_of_the_mean_size": 4.9, "mean_absolute_difference_in_changes_between_members_as_percent_of_their_mean_size": 11.7}, "ωB97M-V against r²SCAN+rVV10": {"on_each_member's_sign": {"agree": 3, "disagree": 0}, "on_each_pair's_order": {"agree": 2, "disagree": 0, "too_close_to_tell": 1}, "mean_difference": 0.223, "mean_absolute_difference_as_percent_of_the_mean_size": 11.9, "mean_absolute_difference_in_changes_between_members_as_percent_of_their_mean_size": 33.3}, "RPBE against r²SCAN+rVV10": {"on_each_member's_sign": {"agree": 4, "disagree": 0}, "on_each_pair's_order": {"agree": 3, "disagree": 1, "too_close_to_tell": 2}, "mean_difference": 0.212, "mean_absolute_difference_as_percent_of_the_mean_size": 11.1, "mean_absolute_difference_in_changes_between_members_as_percent_of_their_mean_size": 84.5}}}, {"quantity": "the saddle's energy from the gas, in eV", "methods_and_checks": [{"for": ["(CH₃)", "(NH₂)", "(OCH₃)"], "about": "Plane-wave PAW DFT on slabs in the DFT code, with no zero-point terms. A learned potential proposed the structures, r²SCAN+rVV10 converged them, and any other method is a single point on those. Where 17 saddles from the same search were set against experiments, mostly for small molecules on silicon and metals, r²SCAN+rVV10's energy from the gas was off by 0.38 eV on average (70% of their mean size), and too low in 16. Against seven measured activation energies of eliminations from silanes, halodisilanes and germanes in the gas, r²SCAN+rVV10 with zero-point terms was off by 0.18 eV on average (8%), and missed our mark on the changes between like reactions (0.28 eV off, or about 100% of their mean size). On those molecules ωB97M-V (7%) and CCSD(T) (5%) met our marks. The highest step of one atom's removal didn't predict the measured activation energies of eight whole etches of Si and SiO₂, and missed our mark. Three of those, all by halogens or their atoms, had a stage for which no path to a stable product was found, and the other five were off by 0.8 eV on average (about 80%). RPBE has no dispersion term, so can put a state that dispersion binds, as it does a large adsorbed molecule, far too high. The methods' agreement is therefore also counted without it."}, {"for": ["Br"], "about": "Plane-wave PAW DFT on slabs in the DFT code, with no zero-point terms. A learned potential proposed the structures, r²SCAN+rVV10 converged them, and any other method is a single point on those. Where 17 saddles from the same search were set against experiments, mostly for small molecules on silicon and metals, r²SCAN+rVV10's energy from the gas was off by 0.38 eV on average (70% of their mean size), and too low in 16. Against seven measured activation energies of eliminations from silanes, halodisilanes and germanes in the gas, r²SCAN+rVV10 with zero-point terms was off by 0.18 eV on average (8%), and missed our mark on the changes between like reactions (0.28 eV off, or about 100% of their mean size). On those molecules ωB97M-V (7%) and CCSD(T) (5%) met our marks. The highest step of one atom's removal didn't predict the measured activation energies of eight whole etches of Si and SiO₂, and missed our mark. Three of those, all by halogens or their atoms, had a stage for which no path to a stable product was found, and the other five were off by 0.8 eV on average (about 80%). RPBE has no dispersion term, so can put a state that dispersion binds, as it does a large adsorbed molecule, far too high. The methods' agreement is therefore also counted without it. A value “on a cluster” is a hybrid's on the slab, corrected to the named method on a cluster that is cut from it, and so isn't independent of that hybrid's."}], "members": [{"member": "(CH₃)", "note": "Its own record lists a doubt.", "r²SCAN+rVV10": 1.59, "HSE06-D3(BJ)": 1.69, "rev-vdW-DF2": 1.49, "RPBE": 2.07, "ωB97M-V": 1.83}, {"member": "(NH₂)", "note": "Its own record lists a doubt. In its adsorbed complex a proton is shared or has passed to a base.", "r²SCAN+rVV10": 1.28, "HSE06-D3(BJ)": 1.39, "rev-vdW-DF2": 1.23, "RPBE": 1.82, "ωB97M-V": 1.53}, {"member": "(OCH₃)", "r²SCAN+rVV10": 1.46, "HSE06-D3(BJ)": 1.61, "rev-vdW-DF2": 1.39, "RPBE": 1.97, "ωB97M-V": 1.77}, {"member": "Br", "r²SCAN+rVV10": 1.84, "HSE06-D3(BJ)": 1.94, "rev-vdW-DF2": 1.72, "RPBE": 2.31, "ωB97M-V on a cluster": 2.09}], "agreement": {"margin": 0.03, "all methods but RPBE and ωB97M-V on a cluster": {"on_each_member's_sign": {"agree": 4, "disagree": 0}, "on_each_pair's_order": {"agree": 6, "disagree": 0}}, "all methods": {"on_each_member's_sign": {"agree": 4, "disagree": 0}, "on_each_pair's_order": {"agree": 6, "disagree": 0}}, "HSE06-D3(BJ) against r²SCAN+rVV10": {"on_each_member's_sign": {"agree": 4, "disagree": 0}, "on_each_pair's_order": {"agree": 6, "disagree": 0}, "mean_difference": 0.115, "mean_absolute_difference_as_percent_of_the_mean_size": 7.5, "mean_absolute_difference_in_changes_between_members_as_percent_of_their_mean_size": 8.8}, "rev-vdW-DF2 against r²SCAN+rVV10": {"on_each_member's_sign": {"agree": 4, "disagree": 0}, "on_each_pair's_order": {"agree": 6, "disagree": 0}, "mean_difference": -0.085, "mean_absolute_difference_as_percent_of_the_mean_size": 5.5, "mean_absolute_difference_in_changes_between_members_as_percent_of_their_mean_size": 13.3}, "ωB97M-V against r²SCAN+rVV10": {"on_each_member's_sign": {"agree": 3, "disagree": 0}, "on_each_pair's_order": {"agree": 3, "disagree": 0}, "mean_difference": 0.267, "mean_absolute_difference_as_percent_of_the_mean_size": 18.5, "mean_absolute_difference_in_changes_between_members_as_percent_of_their_mean_size": 22.6}, "RPBE against r²SCAN+rVV10": {"on_each_member's_sign": {"agree": 4, "disagree": 0}, "on_each_pair's_order": {"agree": 6, "disagree": 0}, "mean_difference": 0.5, "mean_absolute_difference_as_percent_of_the_mean_size": 32.4, "mean_absolute_difference_in_changes_between_members_as_percent_of_their_mean_size": 13.3}}}, {"quantity": "the adsorption energy, in eV", "methods_and_checks": [{"for": ["(CH₃)", "(NH₂)", "(OCH₃)"], "about": "Plane-wave PAW DFT on slabs in the DFT code, with no zero-point terms. A learned potential proposed the structures, r²SCAN+rVV10 converged them, and any other method is a single point on those. Where 17 saddles from the same search were set against experiments, mostly for small molecules on silicon and metals, r²SCAN+rVV10's energy from the gas was off by 0.38 eV on average (70% of their mean size), and too low in 16. Against seven measured activation energies of eliminations from silanes, halodisilanes and germanes in the gas, r²SCAN+rVV10 with zero-point terms was off by 0.18 eV on average (8%), and missed our mark on the changes between like reactions (0.28 eV off, or about 100% of their mean size). On those molecules ωB97M-V (7%) and CCSD(T) (5%) met our marks. The highest step of one atom's removal didn't predict the measured activation energies of eight whole etches of Si and SiO₂, and missed our mark. Three of those, all by halogens or their atoms, had a stage for which no path to a stable product was found, and the other five were off by 0.8 eV on average (about 80%). RPBE has no dispersion term, so can put a state that dispersion binds, as it does a large adsorbed molecule, far too high. The methods' agreement is therefore also counted without it."}, {"for": ["Br"], "about": "Plane-wave PAW DFT on slabs in the DFT code, with no zero-point terms. A learned potential proposed the structures, r²SCAN+rVV10 converged them, and any other method is a single point on those. Where 17 saddles from the same search were set against experiments, mostly for small molecules on silicon and metals, r²SCAN+rVV10's energy from the gas was off by 0.38 eV on average (70% of their mean size), and too low in 16. Against seven measured activation energies of eliminations from silanes, halodisilanes and germanes in the gas, r²SCAN+rVV10 with zero-point terms was off by 0.18 eV on average (8%), and missed our mark on the changes between like reactions (0.28 eV off, or about 100% of their mean size). On those molecules ωB97M-V (7%) and CCSD(T) (5%) met our marks. The highest step of one atom's removal didn't predict the measured activation energies of eight whole etches of Si and SiO₂, and missed our mark. Three of those, all by halogens or their atoms, had a stage for which no path to a stable product was found, and the other five were off by 0.8 eV on average (about 80%). RPBE has no dispersion term, so can put a state that dispersion binds, as it does a large adsorbed molecule, far too high. The methods' agreement is therefore also counted without it. A value “on a cluster” is a hybrid's on the slab, corrected to the named method on a cluster that is cut from it, and so isn't independent of that hybrid's."}], "members": [{"member": "(CH₃)", "note": "Its own record lists a doubt.", "r²SCAN+rVV10": -0.15, "HSE06-D3(BJ)": -0.2, "rev-vdW-DF2": -0.16, "RPBE": 0.04, "ωB97M-V": -0.14}, {"member": "(NH₂)", "note": "Its own record lists a doubt. In its adsorbed complex a proton is shared or has passed to a base.", "r²SCAN+rVV10": -0.7, "HSE06-D3(BJ)": -0.73, "rev-vdW-DF2": -0.67, "RPBE": -0.23, "ωB97M-V": -0.63}, {"member": "(OCH₃)", "r²SCAN+rVV10": -0.45, "HSE06-D3(BJ)": -0.47, "rev-vdW-DF2": -0.43, "RPBE": -0.12, "ωB97M-V": -0.39}, {"member": "Br", "r²SCAN+rVV10": -0.22, "HSE06-D3(BJ)": -0.26, "rev-vdW-DF2": -0.22, "RPBE": -0.02, "ωB97M-V on a cluster": -0.22}], "agreement": {"margin": 0.03, "all methods but RPBE and ωB97M-V on a cluster": {"on_each_member's_sign": {"agree": 4, "disagree": 0}, "on_each_pair's_order": {"agree": 6, "disagree": 0}}, "all methods": {"on_each_member's_sign": {"agree": 2, "disagree": 1, "too_close_to_tell": 1}, "on_each_pair's_order": {"agree": 6, "disagree": 0}}, "HSE06-D3(BJ) against r²SCAN+rVV10": {"on_each_member's_sign": {"agree": 4, "disagree": 0}, "on_each_pair's_order": {"agree": 6, "disagree": 0}, "mean_difference": -0.035, "mean_absolute_difference_as_percent_of_the_mean_size": 9.2, "mean_absolute_difference_in_changes_between_members_as_percent_of_their_mean_size": 5.3}, "rev-vdW-DF2 against r²SCAN+rVV10": {"on_each_member's_sign": {"agree": 4, "disagree": 0}, "on_each_pair's_order": {"agree": 6, "disagree": 0}, "mean_difference": 0.01, "mean_absolute_difference_as_percent_of_the_mean_size": 3.9, "mean_absolute_difference_in_changes_between_members_as_percent_of_their_mean_size": 7.4}, "ωB97M-V against r²SCAN+rVV10": {"on_each_member's_sign": {"agree": 3, "disagree": 0}, "on_each_pair's_order": {"agree": 3, "disagree": 0}, "mean_difference": 0.0467, "mean_absolute_difference_as_percent_of_the_mean_size": 10.8, "mean_absolute_difference_in_changes_between_members_as_percent_of_their_mean_size": 10.9}, "RPBE against r²SCAN+rVV10": {"on_each_member's_sign": {"agree": 2, "disagree": 1, "too_close_to_tell": 1}, "on_each_pair's_order": {"agree": 6, "disagree": 0}, "mean_difference": 0.297, "mean_absolute_difference_as_percent_of_the_mean_size": 78.3, "mean_absolute_difference_in_changes_between_members_as_percent_of_their_mean_size": 51.6}}}, {"quantity": "the reaction energy, in eV", "methods_and_checks": [{"for": ["(CH₃)", "(NH₂)", "(OCH₃)"], "about": "Plane-wave PAW DFT on slabs in the DFT code, with no zero-point terms. A learned potential proposed the structures, r²SCAN+rVV10 converged them, and any other method is a single point on those. Where 17 saddles from the same search were set against experiments, mostly for small molecules on silicon and metals, r²SCAN+rVV10's energy from the gas was off by 0.38 eV on average (70% of their mean size), and too low in 16. Against seven measured activation energies of eliminations from silanes, halodisilanes and germanes in the gas, r²SCAN+rVV10 with zero-point terms was off by 0.18 eV on average (8%), and missed our mark on the changes between like reactions (0.28 eV off, or about 100% of their mean size). On those molecules ωB97M-V (7%) and CCSD(T) (5%) met our marks. The highest step of one atom's removal didn't predict the measured activation energies of eight whole etches of Si and SiO₂, and missed our mark. Three of those, all by halogens or their atoms, had a stage for which no path to a stable product was found, and the other five were off by 0.8 eV on average (about 80%). RPBE has no dispersion term, so can put a state that dispersion binds, as it does a large adsorbed molecule, far too high. The methods' agreement is therefore also counted without it."}, {"for": ["Br"], "about": "Plane-wave PAW DFT on slabs in the DFT code, with no zero-point terms. A learned potential proposed the structures, r²SCAN+rVV10 converged them, and any other method is a single point on those. Where 17 saddles from the same search were set against experiments, mostly for small molecules on silicon and metals, r²SCAN+rVV10's energy from the gas was off by 0.38 eV on average (70% of their mean size), and too low in 16. Against seven measured activation energies of eliminations from silanes, halodisilanes and germanes in the gas, r²SCAN+rVV10 with zero-point terms was off by 0.18 eV on average (8%), and missed our mark on the changes between like reactions (0.28 eV off, or about 100% of their mean size). On those molecules ωB97M-V (7%) and CCSD(T) (5%) met our marks. The highest step of one atom's removal didn't predict the measured activation energies of eight whole etches of Si and SiO₂, and missed our mark. Three of those, all by halogens or their atoms, had a stage for which no path to a stable product was found, and the other five were off by 0.8 eV on average (about 80%). RPBE has no dispersion term, so can put a state that dispersion binds, as it does a large adsorbed molecule, far too high. The methods' agreement is therefore also counted without it. A value “on a cluster” is a hybrid's on the slab, corrected to the named method on a cluster that is cut from it, and so isn't independent of that hybrid's."}], "members": [{"member": "(CH₃)", "note": "Its own record lists a doubt. It's to the lowest product found. The path's own is +0.44 eV in r²SCAN+rVV10. ", "r²SCAN+rVV10": 0.38, "HSE06-D3(BJ)": 0.44, "rev-vdW-DF2": 0.41, "RPBE": 0.95, "ωB97M-V": 0.39}, {"member": "(NH₂)", "note": "Its own record lists a doubt. In its adsorbed complex a proton is shared or has passed to a base. It's to the lowest product found. The path's own is +0.28 eV in r²SCAN+rVV10. ", "r²SCAN+rVV10": 0.21, "HSE06-D3(BJ)": 0.28, "rev-vdW-DF2": 0.27, "RPBE": 0.81, "ωB97M-V": 0.24}, {"member": "(OCH₃)", "r²SCAN+rVV10": 0.16, "HSE06-D3(BJ)": 0.24, "rev-vdW-DF2": 0.22, "RPBE": 0.75, "ωB97M-V": 0.15}, {"member": "Br", "r²SCAN+rVV10": 0.56, "HSE06-D3(BJ)": 0.61, "rev-vdW-DF2": 0.57, "RPBE": 1.11, "ωB97M-V on a cluster": 0.57}], "agreement": {"margin": 0.03, "all methods but RPBE and ωB97M-V on a cluster": {"on_each_member's_sign": {"agree": 4, "disagree": 0}, "on_each_pair's_order": {"agree": 6, "disagree": 0}}, "all methods": {"on_each_member's_sign": {"agree": 4, "disagree": 0}, "on_each_pair's_order": {"agree": 6, "disagree": 0}}, "HSE06-D3(BJ) against r²SCAN+rVV10": {"on_each_member's_sign": {"agree": 4, "disagree": 0}, "on_each_pair's_order": {"agree": 6, "disagree": 0}, "mean_difference": 0.065, "mean_absolute_difference_as_percent_of_the_mean_size": 19.8, "mean_absolute_difference_in_changes_between_members_as_percent_of_their_mean_size": 7.3}, "rev-vdW-DF2 against r²SCAN+rVV10": {"on_each_member's_sign": {"agree": 4, "disagree": 0}, "on_each_pair's_order": {"agree": 6, "disagree": 0}, "mean_difference": 0.04, "mean_absolute_difference_as_percent_of_the_mean_size": 12.2, "mean_absolute_difference_in_changes_between_members_as_percent_of_their_mean_size": 13.1}, "ωB97M-V against r²SCAN+rVV10": {"on_each_member's_sign": {"agree": 3, "disagree": 0}, "on_each_pair's_order": {"agree": 3, "disagree": 0}, "mean_difference": 0.01, "mean_absolute_difference_as_percent_of_the_mean_size": 6.7, "mean_absolute_difference_in_changes_between_members_as_percent_of_their_mean_size": 18.2}, "RPBE against r²SCAN+rVV10": {"on_each_member's_sign": {"agree": 4, "disagree": 0}, "on_each_pair's_order": {"agree": 6, "disagree": 0}, "mean_difference": 0.578, "mean_absolute_difference_as_percent_of_the_mean_size": 176.3, "mean_absolute_difference_in_changes_between_members_as_percent_of_their_mean_size": 12.4}}}]}